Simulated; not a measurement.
{"formula": "MnFe2O4", "space_group": "Fd-3m", "property": "the electronic and static permittivities, Born charges and optical vibrations at Γ", "method": {"name": "the dielectric response, starting from the crystal as relaxed in HSE06+D3", "program": "our DFT code", "run_in": "HSE06+D3", "as_run": ["Our DFT code calculated the response to a field and the vibrations at Γ by perturbation theory in HSE06+D3, for the relaxed crystal, in its magnetic order. The force constants come from a coarser k-mesh than usual, on which soft polar vibrations come out too soft."], "by_quantity": ["birefringence: HSE06+D3, of the electrons alone, at long wavelengths; in size", "refractive index: HSE06+D3, of the electrons alone, at long wavelengths"], "in_general": "Perturbation theory gives the electronic permittivity and, except in most magnets, the Born charges. Where it can't take the ground state's functional, another stands in. Harmonic vibrations give the ions' part. Against measurements, r²SCAN's electronic permittivity was typically 5% off (HSE06's 2%), at worst 31% high or 66% low, and the top frequency 3%. Across 120 crystals, r²SCAN's static permittivity was typically 4% off below 20, and 21% above. Our DFT code gives the electrons' response and force constants. A repeat uses VASP. Our own scripts take slopes where runs give only forces or Berry phases, impose symmetry and sum rules, find the modes, and apply Gonze and Lee's formulas.", "caveats": ["It is calculated as a normal spinel, with all the Mn on the tetrahedral sites. Real samples are partly inverted."]}, "notes": ["Our DFT code calculated the response to a field and the vibrations at Γ by perturbation theory in HSE06+D3, for the relaxed crystal, in its magnetic order. The force constants come from a coarser k-mesh than usual, on which soft polar vibrations come out too soft."], "caution": "Some of these results are doubtful; see the notes after them.", "values": {"electronic_permittivity": 5.38, "static_permittivity": 17.1, "refractive_index": 2.319, "birefringence": 0, "lowest_optical_vibration_at_Γ_in_cm⁻¹": 124, "highest_vibration_at_Γ_without_the_longitudinal_shift_in_cm⁻¹": 663, "highest_vibration_at_Γ_with_the_longitudinal_shift_in_cm⁻¹": 663}, "structure": {"origin_choice": 2, "cell": {"a": 8.456}, "sites": [["Mn", "8a", 0.125, 0.125, 0.125], ["Fe", "16d", 0.5, 0.5, 0.5], ["O", "32e", 0.2612, 0.2612, 0.2612]], "relaxed_in": "HSE06+D3", "starting_structure": "a measured one from the Crystallography Open Database"}, "notes_on_the_results": {"notes": ["Electronic permittivity ε∞, with the ions held: 5.38. Well below the gap and above the vibrations, the mean gives a refractive index of 2.319.", "Born charges in e, as means over directions: Mn +2.20, Fe +3.54 (principal values +2.85, +2.85 and +4.93), O −2.32.", "Static permittivity, with the ions free and the cell held: 17.1. Of the 11.7 that the ions add to the mean, 9.85 comes from the vibration at 302 cm⁻¹ (kinetic energy 55% O, 33% Fe and 12% Mn) and 1.05 from that at 366 cm⁻¹ (64% Fe, 23% O and 13% Mn). The lowest vibration that adds 0.1 or more is at 180 cm⁻¹ (47% Mn and 44% Fe), and adds 0.13. The polar vibrations' mean frequency, weighted by what each adds and taken over inverse squares, is 310 cm⁻¹.", "Optical vibrations at Γ, without the longitudinal shift, in cm⁻¹: 124 (×3), 180* (×3), 196 (×3), 211 (×2), 302* (×3), 320 (×3), 352 (×2), 352 (×3), 366* (×3), 425, 477 (×3), 479 (×2), 543* (×3), 585 (×3), 640, 663. Those marked * are infrared-active. The lowest one's kinetic energy is 92% Fe, and the highest one's 100% O. With the field that a long polar wave brings, the polar vibrations reach 633 cm⁻¹ at most, so the highest frequency is still the 663 of one that isn't polar."], "on_the_method": {"caveats": ["D3's coefficients change steeply with this crystal's size, which may have given it a false cell, energy, modulus or magnetic order."]}}, "run_times": {"this_calculation": ["Our DFT code, HSE06+D3 DFPT Γ-point phonons with their ground state (14 atoms, 3×3×3 k-mesh, spin-polarised): 7.1 min on 16 vCPUs (Intel Xeon).", "Our DFT code, HSE06 single point (14 atoms, 4×4×4 k-mesh, spin-polarised): 57 s on 16 vCPUs (Intel Xeon).", "Our DFT code, HSE06 DFPT permittivity and Born charges with their ground state (14 atoms, 4×4×4 k-mesh, 6×6×6 k-mesh for the field's response in a reduced basis, 2×2×2 k-mesh for the exact exchange in that response, spin-polarised): 11 min on 32 vCPUs (Intel Xeon).", "Together these used 8.2 vCPU-hours."]}}